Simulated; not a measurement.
{"formula": "YPd3Au2", "space_group": "Cmmm", "property": "Mössbauer parameters", "of": {"nucleus": "197Au"}, "method": {"name": "r²SCAN", "program": "dft", "known_error": "Those of linear gold(I) were 11 to 38% too small, and those of square-planar gold(III) up to 1.9 mm/s off, most of all where the measured one is near zero."}, "notes": ["Spin–orbit coupling is left out, which can move the gradients at and beside Au. In our tests it moved some heavy elements' by next to nothing, and Bi's in Bi₂Se₃ by over half."], "values": {"sites": {"Au": {"isomer_shift_mm_per_s": null, "quadrupole_splitting_mm_per_s": -1.34, "Vzz_1e21_V_per_m2": -12.4, "asymmetry": 0.27, "Vzz_axis": "along c"}}}, "structure": {"cell": {"a": 4.144, "b": 12.612, "c": 3.98}, "sites": [["Y", "2a", 0, 0, 0], ["Pd", "2c", 0.5, 0, 0.5], ["Pd", "4j", 0, 0.1704, 0.5], ["Au", "4i", 0, 0.3334, 0]], "relaxed_in": "r²SCAN", "starting_structure": "a calculated one from the Alexandria database"}, "ground_state": {"method": "r²SCAN", "program": "dft", "energy_above_hull_meV_per_atom": 0, "magnetic_order": "none"}, "notes_on_the_results": {"notes": ["The parameters are for atoms at rest. Velocities are for the γ ray of 77.3 keV. The splitting has the sign of eQVzz, for the ground level's tabulated quadrupole moment Q of +547 mb (Stone, IAEA, INDC(NDS)-0833, 2021).", "At Au the isomer shift comes out as +2.36 mm/s.", "By Löwdin's projections in the DFT code, Au's d orbitals hold 9.69 electrons, and dxy + dx²−y² − (dxz + dyz)/2 − dz² is −0.02, with z along the axis of Vzz. These counts move charge from anions to cations, so they compare only between sites with like neighbours, and to about 0.03 electron. A positive imbalance makes Vzz more positive, but uneven p orbitals, which aren't counted, often outweigh it.", "The isomer shift is against a source in Pt, from the density at the nucleus by a straight line that is fitted to the measured shifts of 12 sites. It misses those by nearly a fifth of their range, so the shift isn't given as a value."]}, "run_times": {"this_property": ["r²SCAN single point with electric field gradients (6 atoms, 3,900 k-points): 2.5 min on 4 vCPUs (Intel Xeon).", "r²SCAN single point with electric field gradients on a coarser k-mesh as a check (6 atoms, 1,650 k-points): 56 s on 4 vCPUs (Intel Xeon).", "r²SCAN single point (6 atoms, 864 k-points): 34 s on 4 vCPUs (AMD EPYC).", "Together these used 16 vCPU-minutes."]}}